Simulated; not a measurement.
{"formula": "Y4Co2InGe4", "space_group": "C2/m", "property": "relaxed structure and formation energy", "method": {"name": "r²SCAN", "program": "dft", "known_error": "On magnetic metals in our tests, it missed measured formation enthalpies by 0.08 eV per atom and volumes by 2% on average. Its competing phases and elements may have used any of our builds. Put on one zero, their energies agreed within 0.13 meV per atom in nine of ten, but about one magnetic run in fifty ended in another state."}, "notes": ["A learned potential took the relaxation's first steps, and DFT finished it. No distortion of lower symmetry was looked for, except any that an order of spins or orbitals brings, so the crystal may be unstable against one.", "The hull is built from a list of measured and predicted phases of these elements, in the same method. Most of those were relaxed by a learned potential and then loosely by DFT, which in a few left the potential's cell as it was.", "In our tests the cohesive energies of 22 transition metals missed by 0.4 eV per atom on average, and a compound carries its elements' errors in proportion.", "The states at the Fermi level are averaged over about 0.1 eV.", "A label such as Y1 counts that element's sites, in the structure's order.", "Our list of phases has no other structure of this formula, so none was compared.", "r²SCAN puts the magnetic metals Cr, Fe and Co too low in energy beside many of their compounds, so one that has been made can seem unstable, most of all where that element is among its competing phases. In our tests, the formation energies of CoSb, Co₂P, Zr₂Co, HfCo₂, FeGe, FeSi and Cr₃Si lay about 0.1 to 0.2 eV per atom above measured ones, but those of Pt's alloys with Cr or Fe (CrPt₃, FePt, FePt₃ and Fe₃Pt) lay about as far below.", "r²SCAN can give a metal moments that are too large, or that the real one lacks, and can choose the wrong order."], "values": {"formation_energy_eV_per_atom": -0.773, "energy_above_hull_meV_per_atom": 0, "cohesive_energy_eV_per_atom": 4.76, "band_gap_eV": 0.0, "states_at_fermi_level_per_eV_per_atom": 0.31, "unenhanced_sommerfeld_coefficient_mJ_per_K2_per_mol_of_atoms": 0.72, "density_g_per_cm3": 6.67, "volume_Å3_per_atom": 19.88, "magnetic_order": "antiferromagnetic", "kind_of_order_is_decided_in_this_method": true, "net_moment_μB_per_formula_unit": 0.0, "dimensions_of_bonding": 3, "is_polar": false, "nearest_neighbours_Å": {"Co–Ge": 2.4, "In–Ge": 2.91, "Y–Ge": 2.93}, "neighbours": {"Y1": "5 Ge (2 at 2.93, 1 at 3.00 and 2 at 3.05 Å), 1 Co at 3.04 Å, 2 In at 3.29 Å and 5 Y at 3.54 to 3.77 Å [2 more Co at 3.44 Å]", "Y2": "7 Ge at 2.94 to 3.27 Å, 3 Co (1 at 2.95 and 2 at 3.02 Å), 2 In at 3.41 Å and 4 Y at 3.58 to 3.77 Å", "Co": "4 Ge (2 at 2.40, 1 at 2.41 and 1 at 2.48 Å) and 4 Y (1 at 2.95, 2 at 3.02 and 1 at 3.04 Å)", "In": "4 Ge (2 at 2.91 and 2 at 3.15 Å) and 8 Y (4 at 3.29 and 4 at 3.41 Å)", "Ge1": "1 Co at 2.41 Å, 1 Ge at 2.54 Å (Co–Ge–Ge 119°), 1 In at 2.91 Å and 6 Y (2 at 2.93, 2 at 2.94 and 2 at 3.19 Å)", "Ge2": "3 Co (2 at 2.40 and 1 at 2.48 Å), 6 Y at 3.00 to 3.27 Å and 1 In at 3.15 Å"}, "shortest_distances_of_other_pairs_Å": {"Co–Co": 3.14}, "lowest_mixture_of_other_formulas": [{"formula": "Y4CoInGe4", "space_group": "C2/m", "share_of_atoms": 0.909, "formation_energy_eV_per_atom": -0.823, "structure_is_by_analogy": true}, {"formula": "Co", "share_of_atoms": 0.091}], "energy_above_that_mixture_meV_per_atom": -25}, "structure": {"cell": {"a": 15.409, "b": 4.237, "c": 7.06, "beta": 108.38}, "sites": [["Y", "4i", 0.3468, 0, 0.0575], ["Y", "4i", 0.4079, 0, 0.6087], ["Co", "4i", 0.2196, 0, 0.6302], ["In", "2a", 0, 0, 0], ["Ge", "4i", 0.0679, 0, 0.6588], ["Ge", "4i", 0.2062, 0, 0.2704]], "relaxed_in": "r²SCAN", "before_relaxation": {"source": "a calculated one from the Open Quantum Materials Database", "space_group": "C2/m", "cell": {"a": 15.486, "b": 4.238, "c": 7.044, "beta": 107.87}, "sites": [["Y", "4i", 0.3458, 0, 0.0605], ["Y", "4i", 0.4097, 0, 0.612], ["Co", "4i", 0.2198, 0, 0.6314], ["In", "2a", 0, 0, 0], ["Ge", "4i", 0.0681, 0, 0.6592], ["Ge", "4i", 0.207, 0, 0.2736]]}}, "notes_on_the_results": {"notes": ["The formation energy is relative to hcp Y (ferromagnetic in r²SCAN, unlike the real metal; the moments lower that metal by about 40 meV per Y atom), ferromagnetic fcc Co (lower in r²SCAN than its usual form), tetragonal In and diamond Ge.", "The relaxed crystal is itself among the listed phases, one from OQMD."]}, "run_times": {"relaxation_and_ground_state": ["The learned potential PET-OMat, first guess at the structure, which DFT may not use (11 atoms): 9 s on 4 vCPUs (AMD EPYC).", "r²SCAN single point, 2 runs (11 atoms): 15 s (48 k-points, spin-polarised) and 15 s (225 k-points, light settings) on 4 vCPUs (AMD EPYC).", "r²SCAN single point, 20 runs (spin-polarised): from 11 s (11 atoms, 225 k-points, light settings) to 59 s (22 atoms, 144 k-points, light settings) on 16 vCPUs (AMD EPYC), summing to 9.4 min.", "r²SCAN relaxation, 2 runs (spin-polarised): 32 s (11 atoms, 200 k-points, 7 steps) and 72 s (22 atoms, 216 k-points, 5 steps) on 16 vCPUs (AMD EPYC).", "r²SCAN single point with band energies (22 atoms, 216 k-points, bands at 177 k-points, spin-polarised): 83 s on 16 vCPUs (AMD EPYC).", "Together these used 3.4 vCPU-hours."]}}